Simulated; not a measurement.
{"formula": "Na3Sc2(PO4)3", "space_group": "Cc", "property": "orbital make-up of the electronic states", "method": {"name": "r²SCAN, with Löwdin's projections of the states", "program": "our DFT code", "known_error": "In our tests on 61 crystals, our DFT code and VASP agreed within 0.05 eV on a centre and 1 point on a share nine times in ten, but another choice of orbitals often changes a share by 10 to 60% of itself, and typically moves a centre by 0.1 eV, or by 0.3 for an early metal's d and 0.7 for a metal's p."}, "notes": ["Our DFT code projects the states on free atoms' orbitals, made orthogonal by Löwdin's method, and our own script averages over energy, so counts and shares are approximate.", "A shell's centre is the mean energy of the middle 80% of its filled states, over all its element's atoms, and its marks are the means around their 10% and 90% points. Its count includes its share of the bonds, so a formally empty shell has one too.", "What a shell has below the lowest energy that is counted, as in the 2s bands of N, O and F, is left out, so its count can be short.", "Energies are from the valence-band top, and states are counted down to −12 eV. A shell may have gaps between its marks, so its centre is a mean and needn't be a level. Weight in a distant band can pull a mark far out, and the centre too.", "The shares of the highest filled and the lowest empty state are means over any states that are degenerate with them. Those within 0.3 eV can differ, since a flatter band nearby can outweigh that state.", "The rest of the states lies in shells that aren't named, such as most elements' outer s, or in no orbital, as between the atoms. Most metals' empty p shells aren't projected on, so their neighbours' counts and shares take in part of that weight.", "The d shell of Sc is wide enough to take in part of the neighbours' states, so its weight in the filled states can be too high.", "The remaining notes are on the crystal's structure and ground state.", "The gap in r²SCAN is typically 20 to 30% too narrow, by our tests."], "structure": {"cell": {"a": 15.402, "b": 8.931, "c": 9.108, "beta": 123.4}, "sites": [["Na", "4a", 0, 0.075, 0], ["Na", "4a", 0.1398, 0.3514, 0.7616], ["Na", "4a", 0.3339, 0.1098, 0.0841], ["Sc", "4a", 0.2274, 0.2531, 0.2667], ["Sc", "4a", 0.4261, 0.247, 0.8708], ["P", "4a", 0.1866, 0.1096, 0.5823], ["P", "4a", 0.3308, 0.4543, 0.0719], ["P", "4a", 0.4686, 0.1095, 0.5602], ["O", "4a", 0.072, 0.3136, 0.1208], ["O", "4a", 0.0813, 0.1787, 0.5265], ["O", "4a", 0.1814, 0.0607, 0.1039], ["O", "4a", 0.2129, 0.1336, 0.4448], ["O", "4a", 0.2539, 0.348, 0.0781], ["O", "4a", 0.2672, 0.4506, 0.4045], ["O", "4a", 0.27, 0.1815, 0.7602], ["O", "4a", 0.3845, 0.1831, 0.3856], ["O", "4a", 0.3903, 0.4472, 0.7361], ["O", "4a", 0.4111, 0.3601, 0.0615], ["O", "4a", 0.4409, 0.1271, 0.6972], ["O", "4a", 0.4759, 0.0603, 0.0397]], "relaxed_in": "r²SCAN", "starting_structure": "a calculated one from the Materials Project"}, "values": {"filled_shells": {"Sc 3d": {"electrons_per_atom": 1.2, "centre_eV": -3.34, "lower_mark_eV": -6.4, "upper_mark_eV": -0.8}, "P 3p": {"electrons_per_atom": 1.0, "centre_eV": -4.85, "lower_mark_eV": -5.5, "upper_mark_eV": -2.7}, "O 2p": {"electrons_per_atom": 5.1, "centre_eV": -2.51, "lower_mark_eV": -5.7, "upper_mark_eV": -0.4}}, "shares_within_0.3_eV_of_the_valence_band_top_percent": {"O 2p": 98, "Sc 3d": 1, "the rest": 1}, "shares_within_0.3_eV_of_the_conduction_band_bottom_percent": {"Sc 3d": 88, "O 2p": 5, "P 3p": 3, "the rest": 4}, "shares_of_the_highest_filled_state_percent": {"O 2p": 99, "the rest": 1}, "shares_of_the_lowest_empty_state_percent": {"Sc 3d": 87, "O 2p": 3, "P 3p": 3, "the rest": 6}}, "ground_state": {"method": "r²SCAN", "program": "our DFT code", "energy_above_hull_meV_per_atom": 0, "magnetic_order": "none"}, "run_times": {"this_property": ["Our DFT code, r²SCAN single point with density of states (40 atoms, 4×4×4 k-mesh, 8×8×8 k-mesh for the density of states): 3.5 min on 16 vCPUs (AMD EPYC)."]}}